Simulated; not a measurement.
{"formula": "ZnF2", "space_group": "P4_2/mnm", "property": "lattice thermal conductivity", "of": {"temperature_K": 300}, "method": {"name": "the phonons' Boltzmann equation with three-phonon, four-phonon and isotope scattering, and wave-like tunnelling between branches, on forces from r²SCAN", "program": "The DFT code, phono3py 4.13 and FourPhonon 1.3, with our own scripts for the force constants", "known_error": "In our test of r²SCAN near 300 K on 44 crystals that are bonded in three dimensions, it lay typically 13% above single crystals' measured values and 50% above polycrystals', and one in ten was off by a factor of 2."}, "notes": ["The conductivity is a mean over directions, for the perfect lattice as it is at 0 K, whether or not that survives to this temperature.", "The force constants were fitted to the forces in 108 randomly displaced supercells, with Born charges found by perturbation theory with r²SCAN.", "The strongest bonds set the cubic forces' share, which says little of a loosely held atom.", "The carriers' medians are weighted by the heat that each mode carries, and that of the free path needn't be the product of the other two. These medians follow whichever modes still carry the heat, so more scattering can raise them.", "Branches are counted from the lowest at each wavevector.", "The phonons' mesh has 2,057 wavevectors, and a listed mode's share of the heat is that of all its equivalent wavevectors together. The modes nearest Γ also stand for the longer waves that the mesh misses, so their shares, and those of the lowest frequencies, depend on the mesh.", "Tunnelling between branches is in the conductivity, and is left out of the shares of the heat and of the medians.", "The grains' walls are taken to scatter every phonon. The values by axis within one grain have the bulk crystal's tunnelling.", "Wavevectors q are in the reciprocal axes of the conventional cell.", "The remaining notes are on the crystal's structure and ground state.", "The gap of a halide in r²SCAN is typically 25 to 35% too narrow, by our tests."], "structure": {"cell": {"a": 4.703, "c": 3.127}, "sites": [["Zn", "2a", 0, 0, 0], ["F", "4f", 0.3032, 0.3032, 0]], "relaxed_in": "r²SCAN", "starting_structure": "a measured one from the Crystallography Open Database"}, "values": {"conductivity_W_per_m_K": 7.8, "conductivity_by_axis_W_per_m_K": {"a": 7.0, "b": 7.0, "c": 9.2}, "isotopically_pure_conductivity_W_per_m_K": 7.8, "conductivity_in_100_nm_grains_W_per_m_K": 6.2, "conductivity_by_axis_within_one_100_nm_grain_W_per_m_K": {"a": 5.6, "b": 5.6, "c": 7.5}, "frequency_below_which_heat_is_carried_in_100_nm_grains_cm-1": {"50%": 100, "90%": 226}, "percent_of_heat_by_the_lowest_three_branches_in_100_nm_grains": 56, "lattice_thermal_diffusivity_mm2_per_s": 2.5, "isochoric_heat_capacity_MJ_per_m3_K": 3.11, "heat_carriers": {"median_free_path_nm": 12, "median_speed_km_per_s": 2.7, "median_lifetime_ps": 4.0, "percent_of_heat_capacity_that_carries_half_the_heat": 3.2}, "frequency_below_which_heat_is_carried_cm-1": {"50%": 88, "90%": 203}, "percent_of_heat_by_frequency_cm-1": {"0 to 50": 24, "50 to 100": 34, "100 to 150": 20, "150 to 200": 11, "200 to 250": 5, "250 to 300": 2, "over 300": 4}, "percent_of_heat_by_branch": {"1": 28, "2": 23, "3": 12, "4": 12, "5": 5, "6": 3, "7 to 18": 17}, "modes_that_carry_the_most_heat": [{"branch": 1, "at": "q = (1/11, 0, 0)", "equivalent_wavevectors": 4, "frequency_cm-1": 18, "speed_km_per_s": 2.7, "lifetime_ps": 100, "percent_of_heat": 2.3}, {"branch": 1, "at": "q = (1/11, 0, 1/17)", "equivalent_wavevectors": 8, "frequency_cm-1": 23, "speed_km_per_s": 2.6, "lifetime_ps": 66, "percent_of_heat": 2.2}, {"branch": 3, "at": "q = (0, 0, 1/17)", "equivalent_wavevectors": 2, "frequency_cm-1": 40, "speed_km_per_s": 6.4, "lifetime_ps": 29, "percent_of_heat": 1.6}, {"branch": 3, "at": "q = (1/11, 0, 0)", "equivalent_wavevectors": 4, "frequency_cm-1": 33, "speed_km_per_s": 5.1, "lifetime_ps": 21, "percent_of_heat": 1.6}, {"branch": 3, "at": "q = (1/11, 0, 1/17)", "equivalent_wavevectors": 8, "frequency_cm-1": 53, "speed_km_per_s": 5.9, "lifetime_ps": 9.4, "percent_of_heat": 1.6}, {"branch": 1, "at": "q = (2/11, 1/11, 0)", "equivalent_wavevectors": 8, "frequency_cm-1": 37, "speed_km_per_s": 4.8, "lifetime_ps": 16, "percent_of_heat": 1.4}, {"branch": 2, "at": "q = (1/11, 0, 1/17)", "equivalent_wavevectors": 8, "frequency_cm-1": 31, "speed_km_per_s": 3.6, "lifetime_ps": 20, "percent_of_heat": 1.3}, {"branch": 1, "at": "q = (2/11, 1/11, 1/17)", "equivalent_wavevectors": 16, "frequency_cm-1": 37, "speed_km_per_s": 3.0, "lifetime_ps": 18, "percent_of_heat": 1.3}], "heat_capacity_weighted_anharmonic_linewidth_percent_of_frequency": 3.3, "cubic_forces_at_classical_thermal_displacements_percent_of_harmonic": 21, "four_phonon_percent_of_heat_carrying_phonons_scattering": 12, "tunnelling_percent_of_conductivity": 5}, "ground_state": {"method": "r²SCAN", "program": "dft", "energy_above_hull_meV_per_atom": 0, "magnetic_order": "none"}, "notes_on_the_results": {"notes": ["The conductivity would be 14% higher without four-phonon scattering, and unchanged in the relaxation-time approximation.", "Our own correction for the longest sound waves, which phono3py's mesh samples poorly, gives 7% of the conductivity.", "Tunnelling isn't calculated again for the mean values without four-phonon scattering, with one isotope of each element and in grains, but is held at 0.38 W/(m K).", "By the fitted force constants, the lowest optical mode at Γ is 58 cm⁻¹, moving the atoms mostly perpendicular to c, with 100% of its kinetic energy on F; and the lowest mode of the waves that double the cell, at M, is 65 cm⁻¹, moving the atoms mostly perpendicular to c, with 82% of its kinetic energy on Zn and 18% on F.", "A separate calculation of its harmonic spectrum, by frozen waves, found no imaginary mode at its own wavevectors."]}, "run_times": {"this_property": ["Drawing of randomly displaced supercells: 1 s on 4 vCPUs (AMD EPYC).", "r²SCAN single point, 112 runs: from 5 s (18 atoms, 12 k-points) to 19 s (30 atoms, 18 k-points) on 4 vCPUs (AMD EPYC), summing to 20 min.", "r²SCAN DFPT permittivity and Born charges with their ground state (6 atoms, 128 k-points, further k-points of its own for the field's response): 12 s on 4 vCPUs (AMD EPYC).", "phono3py and FourPhonon, phonon Boltzmann transport with three-phonon scattering and randomly sampled four-phonon processes, after a fit of force constants to given forces (6 atoms, 2,057 three-phonon q-points): 3.7 min on 16 vCPUs (Intel Xeon).", "Together these used 2.3 vCPU-hours."]}}